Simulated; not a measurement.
{"formula": "La3Pt4In2Ge2", "space_group": "P-3m1", "property": "Bader charges", "method": {"name": "r²SCAN, with Bader's analysis of the density", "program": "our DFT code", "known_error": "In our tests on over 100 crystals, our DFT code's and VASP's mean charges of an element differed by 0.01 e in the median, and by about 0.3 e at most, in perchlorates, where our DFT code's match a calculation with all the electrons."}, "notes": ["Sites are numbered by element in the order of the structure's list, and are given only where an element's atoms differ by 0.05 e or more.", "A Bader charge is not an oxidation state: in a salt it's usually smaller, and in an alloy it also counts how the atoms share the space.", "Our own script averages the atoms' charges, and gives any maximum of the density on a bond between two like atoms of a non-metal or metalloid to those atoms.", "Electrons between the atoms, as in an electride, count as an atom's unless the density has a maximum there.", "The values leave out spin–orbit coupling."], "structure": {"cell": {"a": 4.474, "c": 14.733}, "sites": [["La", "1a", 0, 0, 0], ["La", "2c", 0, 0, 0.2674], ["Pt", "2d", "1/3", "2/3", 0.1308], ["Pt", "2d", "1/3", "2/3", 0.6258], ["In", "2d", "1/3", "2/3", 0.4386], ["Ge", "2d", "1/3", "2/3", 0.8548]], "relaxed_in": "r²SCAN", "starting_structure": "a calculated one from the Alexandria database"}, "values": {"mean_charges_e": {"La": 1.63, "Pt": -1.34, "In": 0.56, "Ge": -0.34}, "charges_of_unlike_sites_e": {"La1": 1.68, "La2": 1.61, "Pt1": -1.27, "Pt2": -1.4}, "mean_basin_volumes_Å3": {"La": 21.0, "Pt": 27.4, "In": 21.2, "Ge": 20.2}}, "ground_state": {"method": "r²SCAN", "program": "our DFT code", "energy_above_hull_meV_per_atom": 41, "magnetic_order": "none"}, "run_times": {"this_property": ["Our DFT code, r²SCAN single point with Bader charges (11 atoms, 450 k-points): 78 s on 4 vCPUs (Intel Xeon)."]}}